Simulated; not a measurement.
{"step": "CCHO* + O* → CCO* + OH*", "face": "Ru(10-15)", "about": "Part of a network of reactions for the thermal atomic layer deposition of Ru on itself. The slab was cut from the crystal at rev-vdW-DF2's lattice (a = 2.711, c = 4.276 Å), and is 7.2 Å thick, with its lowest 50% of atoms held. It has narrow (0001) terraces, between steps of both close-packed sorts. In rev-vdW-DF2's tests of this slab with Cl, CO and an adatom, a finer k-mesh than the energies' moved an energy of adsorption by up to 0.01 eV (0.6%), a wider cell (where the site was the same) by 0.01 eV (0.6%), and more held layers by 0.13 eV (7.0%), where the percentages are of those energies' mean size.", "method": "Plane-wave PAW DFT in our DFT code. rev-vdW-DF2 made the structures and vibrations, from starts that learned potentials proposed, and r²SCAN+rVV10, optB88-vdW and RPBE are single points on those structures. optB88-vdW is close kin to rev-vdW-DF2, so their agreement shows little, and RPBE has no dispersion, so it binds large fragments too weakly. A star marks what is adsorbed. Each fragment is alone in its cell on a clean face, where a film that grows is crowded and rough. Energies are electronic, with no zero-point energy unless they say so. The slab is Ru80, with its lowest 40 atoms held, in a cell of 1.35 nm² by 22.5 Å, with a dipole correction. Its k-mesh is 2×2 shifted for structures and 3×3 for energies, which are extrapolated from a Gaussian smearing of 0.2 eV. Each energy had a search for lower electronic states. rev-vdW-DF2's also tested for a magnet, and the other methods have spin only where it found one. Wavenumbers are with the slab held still, so by the reduced mass the stretch of a bond to one of its atoms is too low, by up to about half where that atom is much the lighter. Reactants and products are each at their lowest found, and apart, from runs that aren't among those timed here. Atoms count as bonded within 1.22 times the sum of their covalent radii plus 0.1 Å, and hollows of different stacking aren't told apart.", "search": "The learned potential PET-MAD began 18 scans and 40 guesses with the bonds half made, and refined the lowest, which it also tried at 24 other places. Another learned potential climbed from 32 copies of the lowest tops. DFT tried 3 of the lowest paths, and a lower one may exist. Moves between sites and conformers are taken to be faster than the step. One calculator jumped between all these structures, which is the likely cause of any warning on its trajectory's energy.", "known_errors": ["Against 15 barriers of small molecules on Ru, Rh, Ir and NiAl, derived from measurements (three are those of functionals that match molecular beams, one of them RPBE), the mean absolute error was 0.41 eV (46% of the mean size) in rev-vdW-DF2, 0.50 (55%) in r²SCAN+rVV10, 0.35 (39%) in optB88-vdW and 0.16 (18%) in RPBE. On average rev-vdW-DF2 put the 7 from the gas 0.56 eV (77%) too low, the 5 splittings on the surface 0.29 eV (31%) too low and the 3 recombinations 0.28 eV (22%) too high. In rev-vdW-DF2, 29 differences between them of over 0.2 eV (0.87 on average) were 58% off, and 86% had the right sign. So rev-vdW-DF2 missed our pass mark (0.2 eV and 25%, with differences under 50% off and 85% right in sign). RPBE met it. Trends between faces are barely tested. No measured case had a halogen, a precursor or a large ligand, or was on Mo or a silicide.", "A random 162 steps were searched again on PET-MAD alone, about three times as hard and from another seed. In rev-vdW-DF2 its top was over 0.1 eV lower (about 14% of a typical barrier) in 24, and that much higher in 11. Only 10 of the lower ones were converged saddles that lead to the products, and those were at most 0.5 eV lower.", "As a test of the program alone, VASP made r²SCAN+rVV10 single points on the same structures for 1099 steps of smaller fragments without spin. Its barriers differed from our DFT code's by a mean 0.004 eV (0.6% of their mean size), and by at most 0.03."], "outcome": "The top is a saddle that was converged on DFT's forces, with a negative curvature along its mode. DFT relaxations from its two sides gave the structures before and after it. Those could stop at 0.05 eV/Å, so either may be a shelf and no true minimum.", "top_above_the_reactants_eV": {"rev-vdW-DF2": 2.19, "r²SCAN+rVV10": 2.3, "optB88-vdW": 2.21, "RPBE": 2.22, "range": "0.11 eV, 5% of their mean size (0.11 eV without RPBE)"}, "reaction_energy_eV": {"rev-vdW-DF2": 0.49, "r²SCAN+rVV10": 0.51, "optB88-vdW": 0.51, "RPBE": 0.34, "range": "0.17 eV, 37% of their mean size (0.02 eV without RPBE)", "signs": "agree"}, "rates": {"about": "By transition-state theory, at kT/h over the highest in free energy of the top and the two sides, with no tunnelling, diffusion or count of equivalent paths. Where two fragments meet, a constant is per site, and is to be multiplied by both coverages. The adsorbate's atoms vibrate harmonically on a rigid slab, with imaginary modes and those under 50 cm⁻¹ raised to that, which understates the entropy of what is loosely bound.", "°C": [200, 300, 400], "forward": {"rev-vdW-DF2_zero_point_change_to_the_top_eV": -0.18, "rev-vdW-DF2_prefactor_over_the_top_at_300_°C_per_s": "1.4e+13", "log10_rate_constant_per_s": {"rev-vdW-DF2": [-8.4, -4.6, -1.9], "r²SCAN+rVV10": [-9.6, -5.5, -2.7], "optB88-vdW": [-8.6, -4.8, -2.0], "RPBE": [-8.7, -4.9, -2.1], "range": [1.2, 0.9, 0.8], "range_without_RPBE": [1.2, 0.9, 0.8]}}, "backward": {"rev-vdW-DF2_zero_point_change_to_the_top_eV": -0.13, "rev-vdW-DF2_prefactor_over_the_top_at_300_°C_per_s": "3.0e+12", "log10_rate_constant_per_s": {"rev-vdW-DF2": [-4.2, -1.3, 0.7], "r²SCAN+rVV10": [-5.2, -2.1, 0.1], "optB88-vdW": [-4.2, -1.3, 0.8], "RPBE": [-6.2, -2.9, -0.6], "range": [2.0, 1.6, 1.4], "range_without_RPBE": [1.0, 0.8, 0.7]}}}, "in_rev-vdW-DF2": {"apart": {"CCHO*": "C to 3 Ru; C to 1 Ru; O to 2 Ru", "O*": "O to 2 Ru", "CCO*": "C to 3 Ru; C to 2 Ru; O to 1 Ru", "OH*": "O to 2 Ru"}, "along_the_path": {"before": {"eV_against_the_top_on_the_structures_mesh": -1.65, "parting_C2–H3_Å": 1.1, "forming_H3–O5_Å": 2.84, "bonded": "C to 3 Ru; C to 1 Ru; O to 2 Ru (×2)"}, "top": {"eV_against_the_top_on_the_structures_mesh": 0.0, "parting_C2–H3_Å": 1.55, "forming_H3–O5_Å": 1.17, "bonded": "C to 3 Ru; C to 1 Ru; O to 2 Ru (×2)"}, "after": {"eV_against_the_top_on_the_structures_mesh": -1.58, "parting_C2–H3_Å": 3.1, "forming_H3–O5_Å": 0.98, "bonded": "C to 3 Ru; C to 2 Ru; O to 1 Ru; O to 2 Ru"}}, "at_the_top": {"bonds_to_the_slab_Å": {"C1–Ru(s)": [1.97, 2.07, 2.09], "C2–Ru(s)": [2.35], "O4–Ru(s)": [2.09, 2.24], "O5–Ru(s)": [1.96, 2.12]}, "own_bonds_Å": {"C1–C2": 1.42, "C2–O4": 1.34, "H3–O5": 1.17}, "bader_charge_e": -1.63, "bader_charges_e": {"C1": -0.52, "C2": 0.37, "H3": 0.47, "O4": -1.02, "O5": -0.94}, "work_function_eV": {"clean": 4.87, "with_it": 5.19}, "d_band_centre_of_the_bonded_atoms_when_clean_eV": -1.43, "largest_move_of_a_slab_atom_Å": 0.16, "wavenumbers_cm-1": "1396i 153 184 258 294 315 373 428 464 518 677 1005 1082 1150 1437", "structure_Å": "C1 0.00 0.00 0.01; C2 0.95 -0.44 0.98; H3 1.46 -1.84 1.40; O4 1.93 0.39 1.34; O5 2.42 -2.50 1.35; Ru(s) 0.30 1.48 -1.44; Ru(s) 0.60 -1.29 -1.50; Ru(s) -1.86 -0.16 -0.64; Ru(s) 2.97 -1.02 -0.06; Ru(s) 2.62 1.75 -0.10; Ru(s) 3.10 -3.67 -0.08"}}, "run_times": ["a search for a fragment's poses with the learned potential PET-MAD (84 atoms): 730 s on 16 vCPUs (Intel Xeon).", "a search for a step's saddles with the learned potential PET-MAD (85 atoms): 1,792 s on 16 vCPUs (Intel Xeon).", "rev-vdW-DF2 search for a saddle and its ends in our DFT code, with the learned potential PET-MAD choosing the steps, 2 runs (85 atoms): 943 to 6,864 s each on 16 vCPUs (AMD EPYC, Intel Xeon).", "rev-vdW-DF2 relaxation of a slab in our DFT code (80 atoms): 45 s on 16 vCPUs (AMD EPYC).", "rev-vdW-DF2 single point on a slab in our DFT code, with a search for lower electronic states, 3 runs (80 to 85 atoms): 29 to 407 s each on 16 vCPUs (AMD EPYC).", "r²SCAN+rVV10 single point on a slab in our DFT code, with a search for lower electronic states, 2 runs (80 to 85 atoms): 156 to 627 s each on 16 vCPUs (AMD EPYC, Intel Xeon).", "optB88-vdW single point on a slab in our DFT code, with a search for lower electronic states, 2 runs (80 to 85 atoms): 54 to 223 s each on 16 vCPUs (AMD EPYC, Intel Xeon).", "RPBE single point on a slab in our DFT code, with a search for lower electronic states, 2 runs (80 to 85 atoms): 37 to 201 s each on 16 vCPUs (AMD EPYC, Intel Xeon).", "searches for saddles and their ends with a learned potential, and not DFT (85 atoms): 22 s on one shared H100.", "rev-vdW-DF2 force constants of an adsorbate by finite differences in our DFT code (85 atoms): 795 s on 16 vCPUs (AMD EPYC)."]}